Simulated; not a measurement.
{"material": "amorphous Si₂Ta₂O₉ on GaAs", "family": "amorphous insulators on silicon, germanium and other cubic channels", "design": {"channel": "GaAs", "host": "Si", "guest": "Ta", "share": 0.5, "nitrogen": 0}, "what": "one cell of amorphous Si₂Ta₂O₉", "formula": "Ta16O72Si16", "method": "Quenched from the melt with the learned potential PET-MAD, which also gave the vibrations, and relaxed with its cell in r²SCAN (our DFT code). The gap with vibrations is from one snapshot, so its difference from the gap at rest is noisy. A gap is at Γ. It passes over one filled level for every 20 anions, and up to as many empty ones that are spread over fewer than ten atoms. The optical permittivity is from r²SCAN in VASP.", "check_against_measurements": {"summary": "This method failed its check, against internal photoemission from one group on 12 channels and photoemission from seven groups on silicon. Between channels, a change in the insulator's conduction edge over the channel's valence edge was 0.68 eV off (root mean square), where 0.5 was allowed and predicting no change gives 0.70. A change of insulator was 0.69 eV off for electrons, against 0.64, and 0.87 for holes, against 0.92. Without silica, both were about twice as far off as predicting no change. Against internal photoemission, the conduction edges of insulators other than silica lay 0.5 eV too low on silicon, on average, and 0.5 eV too high on germanium. Barriers for holes were 0.7 eV too high on average, and Al₂O₃'s and HfO₂'s on silicon 0.9 to 2.3 eV too high. Nine of the alloy channels weren't compared, SiGe among them. The channel's gap, which the barrier for electrons subtracts, is unchecked, as are the density, the permittivity and the bonds.", "properties": {}}, "caveats": ["By our own rule, a cell is partly crystallised if its cations' strongest Bragg peak is over half a perfect crystal's. Glassy ones have 0.15 to 0.4 of it, and some lie between.", "The hybrid's gaps of these glasses can miss those of real films by about 2 eV either way. Silica's is 9.9 eV against a measured 8.9 (Afanas'ev and Stesmans, 2000)."], "quench_ps": 13.8, "partly_crystallised": false, "density_g_cm3": 4.342, "optical_permittivity_zz": 2.848, "gap_ev": {"r2scan": 4.243, "hse06": 5.34, "dielectric_dependent_pbe0": 7.083, "dielectric_dependent_pbe0_with_vibrations": 6.873}, "cations": {"Si": {"anions_around": 4.0, "median_bond_angstrom": 1.62}, "Ta": {"anions_around": 5.125, "median_bond_angstrom": 1.929}}, "largest_force_left_ev_angstrom": 0.023, "structure_from_learned_potential": {"lattice_angstrom": [[11.933, 0.0, 0.0], [0.0, 11.933, 0.0], [0.0, 0.0, 11.933]], "sites_fractional": [["O", 0.1215, 0.2625, 0.2963], ["O", 0.5314, 0.4123, 0.7962], ["Ta", 0.7066, 0.8807, 0.972], ["O", 0.9096, 0.6647, 0.9908], ["Si", 0.4741, 0.4624, 0.6807], ["O", 0.0244, 0.398, 0.7567], ["O", 0.1575, 0.4259, 0.5679], ["O", 0.4924, 0.9369, 0.7213], ["O", 0.2255, 0.4672, 0.1961], ["O", 0.78, 0.2296, 0.8691], ["O", 0.8633, 0.8789, 0.0061], ["O", 0.788, 0.4769, 0.8029], ["Ta", 0.8756, 0.3509, 0.7945], ["O", 0.7274, 0.5384, 0.0159], ["O", 0.0002, 0.9798, 0.5823], ["Ta", 0.4152, 0.8777, 0.8443], ["Si", 0.277, 0.3699, 0.5353], ["O", 0.3073, 0.2708, 0.1168], ["Ta", 0.2668, 0.3142, 0.2675], ["O", 0.0276, 0.7702, 0.6382], ["Ta", 0.6725, 0.7535, 0.2349], ["O", 0.64, 0.9818, 0.0786], ["Si", 0.821, 0.0952, 0.868], ["Si", 0.6718, 0.126, 0.5326], ["O", 0.7329, 0.4674, 0.4326], ["Ta", 0.4863, 0.9685, 0.1328], ["O", 0.177, 0.0642, 0.4696], ["O", 0.3522, 0.461, 0.9048], ["O", 0.2472, 0.7246, 0.2089], ["O", 0.5444, 0.8402, 0.2282], ["O", 0.2083, 0.0927, 0.7038], ["O", 0.0997, 0.845, 0.1008], ["O", 0.2687, 0.2372, 0.5457], ["Si", 0.2885, 0.1025, 0.811], ["O", 0.6003, 0.0585, 0.4403], ["O", 0.331, 0.9041, 0.1278], ["Ta", 0.8403, 0.2547, 0.0444], ["Si", 0.3611, 0.2024, 0.0119], ["O", 0.9355, 0.4035, 0.3795], ["O", 0.5301, 0.4593, 0.0338], ["O", 0.9272, 0.1601, 0.4338], ["Si", 0.0362, 0.8574, 0.5349], ["Si", 0.9335, 0.6727, 0.6516], ["O", 0.4113, 0.0657, 0.5617], ["Si", 0.2214, 0.9504, 0.4097], ["O", 0.9494, 0.8198, 0.4357], ["O", 0.8965, 0.6619, 0.7781], ["Si", 0.2146, 0.8578, 0.1783], ["O", 0.727, 0.773, 0.3872], ["O", 0.8678, 0.1041, 0.9986], ["O", 0.0371, 0.6328, 0.1544], ["O", 0.3624, 0.4006, 0.635], ["Ta", 0.6027, 0.3684, 0.4411], ["Ta", 0.2959, 0.5887, 0.8335], ["O", 0.904, 0.2325, 0.191], ["O", 0.165, 0.8543, 0.4894], ["O", 0.5558, 0.4551, 0.572], ["O", 0.7265, 0.0006, 0.8595], ["O", 0.6902, 0.7632, 0.0787], ["Ta", 0.1845, 0.6029, 0.1328], ["O", 0.4198, 0.5806, 0.7268], ["O", 0.7842, 0.0608, 0.5654], ["O", 0.4909, 0.254, 0.4443], ["Ta", 0.6527, 0.4646, 0.1442], ["Si", 0.1803, 0.1433, 0.5793], ["O", 0.1702, 0.9291, 0.2848], ["O", 0.7016, 0.7466, 0.8687], ["O", 0.7039, 0.3128, 0.085], ["O", 0.4584, 0.2742, 0.9523], ["O", 0.8839, 0.6179, 0.3699], ["Ta", 0.9245, 0.1165, 0.6135], ["O", 0.8587, 0.2684, 0.664], ["Si", 0.0861, 0.4801, 0.6679], ["Si", 0.4837, 0.0693, 0.6731], ["O", 0.9267, 0.3518, 0.9602], ["Si", 0.8455, 0.7306, 0.4374], ["O", 0.9922, 0.5567, 0.6103], ["Si", 0.4762, 0.403, 0.9227], ["O", 0.2177, 0.6157, 0.9793], ["O", 0.4149, 0.1331, 0.7709], ["O", 0.5129, 0.8714, 0.9615], ["Ta", 0.9682, 0.2607, 0.3311], ["O", 0.0605, 0.2015, 0.5978], ["O", 0.1742, 0.5563, 0.7438], ["Ta", 0.9508, 0.7752, 0.0965], ["O", 0.8, 0.4674, 0.2214], ["O", 0.4981, 0.0631, 0.2514], ["O", 0.7023, 0.2514, 0.485], ["O", 0.8508, 0.7813, 0.2112], ["O", 0.421, 0.0854, 0.0408], ["O", 0.3019, 0.3992, 0.4037], ["O", 0.6015, 0.1304, 0.6511], ["Si", 0.8345, 0.4945, 0.3498], ["O", 0.3374, 0.7443, 0.835], ["O", 0.2612, 0.1814, 0.9172], ["Ta", 0.4471, 0.0972, 0.4045], ["O", 0.3542, 0.9603, 0.3913], ["O", 0.3336, 0.1875, 0.3213], ["O", 0.5845, 0.394, 0.2819], ["O", 0.6229, 0.6069, 0.2244], ["O", 0.2951, 0.9736, 0.8616], ["O", 0.9156, 0.0828, 0.7727], ["Ta", 0.7921, 0.6206, 0.896], ["O", 0.8288, 0.6983, 0.5692]]}, "structure_after_r2scan": {"lattice_angstrom": [[12.091, 0.051, 0.102], [0.051, 12.182, -0.093], [0.102, -0.093, 11.677]], "sites_fractional": [["O", 0.126, 0.2748, 0.2918], ["O", 0.5342, 0.4139, 0.7977], ["Ta", 0.7126, 0.8777, 0.967], ["O", 0.9062, 0.6568, 0.9952], ["Si", 0.4729, 0.4599, 0.6835], ["O", 0.0147, 0.406, 0.7521], ["O", 0.1623, 0.425, 0.5754], ["O", 0.4906, 0.9318, 0.7148], ["O", 0.2322, 0.474, 0.2075], ["O", 0.7733, 0.2295, 0.8656], ["O", 0.8652, 0.8725, 0.0012], ["O", 0.7865, 0.4787, 0.7977], ["Ta", 0.8709, 0.3523, 0.7906], ["O", 0.721, 0.5396, 0.0115], ["O", 0.9937, 0.9806, 0.571], ["Ta", 0.4134, 0.8726, 0.8403], ["Si", 0.2797, 0.3664, 0.5444], ["O", 0.3199, 0.2764, 0.1201], ["Ta", 0.2726, 0.3198, 0.2718], ["O", 0.0236, 0.7787, 0.6382], ["Ta", 0.6688, 0.7534, 0.2351], ["O", 0.6383, 0.9733, 0.0765], ["Si", 0.8098, 0.0965, 0.8645], ["Si", 0.6707, 0.1253, 0.528], ["O", 0.7328, 0.4597, 0.4333], ["Ta", 0.484, 0.9623, 0.1276], ["O", 0.1775, 0.0658, 0.4761], ["O", 0.3537, 0.4615, 0.9066], ["O", 0.2441, 0.7334, 0.2198], ["O", 0.5418, 0.8385, 0.2275], ["O", 0.2139, 0.092, 0.7113], ["O", 0.0997, 0.8423, 0.1003], ["O", 0.2649, 0.2373, 0.5522], ["Si", 0.2941, 0.0973, 0.8186], ["O", 0.5971, 0.0618, 0.435], ["O", 0.3297, 0.9009, 0.121], ["Ta", 0.8336, 0.2534, 0.0422], ["Si", 0.3702, 0.2024, 0.0144], ["O", 0.9355, 0.4069, 0.373], ["O", 0.5271, 0.4588, 0.0375], ["O", 0.9382, 0.171, 0.4338], ["Si", 0.0323, 0.8587, 0.529], ["Si", 0.9391, 0.6764, 0.6505], ["O", 0.413, 0.0714, 0.5637], ["Si", 0.2201, 0.9556, 0.4093], ["O", 0.9491, 0.8129, 0.4303], ["O", 0.9022, 0.6593, 0.7797], ["Si", 0.2131, 0.8602, 0.1763], ["O", 0.727, 0.772, 0.3889], ["O", 0.8534, 0.1028, 0.9981], ["O", 0.0418, 0.6354, 0.1562], ["O", 0.365, 0.3917, 0.6453], ["Ta", 0.6014, 0.3657, 0.4409], ["Ta", 0.2972, 0.5885, 0.8383], ["O", 0.9044, 0.236, 0.1876], ["O", 0.1603, 0.8584, 0.4828], ["O", 0.5516, 0.4547, 0.5703], ["O", 0.7217, 0.9986, 0.857], ["O", 0.6917, 0.7631, 0.0767], ["Ta", 0.1896, 0.6077, 0.1459], ["O", 0.4184, 0.577, 0.7262], ["O", 0.7859, 0.065, 0.5506], ["O", 0.4921, 0.2538, 0.4413], ["Ta", 0.6504, 0.4667, 0.1441], ["Si", 0.1807, 0.1438, 0.5885], ["O", 0.1714, 0.9411, 0.2804], ["O", 0.7049, 0.7453, 0.8631], ["O", 0.7005, 0.3162, 0.0845], ["O", 0.4618, 0.2749, 0.9494], ["O", 0.8767, 0.6144, 0.3668], ["Ta", 0.923, 0.1175, 0.6069], ["O", 0.8574, 0.2671, 0.6588], ["Si", 0.0872, 0.4856, 0.6715], ["Si", 0.487, 0.0632, 0.6744], ["O", 0.9208, 0.3457, 0.9546], ["Si", 0.8447, 0.7282, 0.4353], ["O", 0.0071, 0.5678, 0.6055], ["Si", 0.4751, 0.4027, 0.9247], ["O", 0.2305, 0.621, 0.9913], ["O", 0.4201, 0.1244, 0.7785], ["O", 0.5092, 0.8681, 0.9586], ["Ta", 0.974, 0.267, 0.3254], ["O", 0.0607, 0.1958, 0.6136], ["O", 0.1725, 0.5539, 0.7557], ["Ta", 0.9528, 0.77, 0.0951], ["O", 0.7967, 0.468, 0.2166], ["O", 0.4936, 0.0574, 0.2488], ["O", 0.698, 0.2497, 0.4848], ["O", 0.8514, 0.7784, 0.2097], ["O", 0.4276, 0.0862, 0.0408], ["O", 0.3101, 0.3982, 0.4125], ["O", 0.6045, 0.1207, 0.6526], ["Si", 0.8315, 0.4921, 0.3478], ["O", 0.3375, 0.7417, 0.8308], ["O", 0.2671, 0.1786, 0.9258], ["Ta", 0.4441, 0.0993, 0.4031], ["O", 0.3515, 0.9639, 0.3929], ["O", 0.3305, 0.1902, 0.3252], ["O", 0.5819, 0.398, 0.2811], ["O", 0.6216, 0.6095, 0.2246], ["O", 0.2978, 0.9702, 0.8661], ["O", 0.9048, 0.0812, 0.7672], ["Ta", 0.7916, 0.62, 0.8942], ["O", 0.8331, 0.6968, 0.5703]]}, "run_times": ["r²SCAN and HSE06 on the channel's crystal in our DFT code (8 atoms): 46 s on 16 vCPUs (Intel Xeon).", "melt, quench and vibrations of the glass with PET-MAD, 6 runs (104 atoms): 1,718 to 2,191 s each on 4 vCPUs (AMD EPYC).", "r²SCAN relaxation of the glass in our DFT code, 6 runs (104 atoms): 182 to 539 s each on 16 vCPUs (AMD EPYC, Intel Xeon).", "levels of the glass in our DFT code, once with HSE06 and twice with dielectric-dependent PBE0, 6 runs (104 atoms): 229 to 577 s each on 16 vCPUs (AMD EPYC, Intel Xeon).", "melt and quench of the insulator on the channel with PET-MAD, 10 runs (230 atoms): 850 to 1,255 s each on 16 vCPUs (AMD EPYC, Intel Xeon).", "r²SCAN relaxation of the stack in our DFT code, 10 runs (230 atoms): 237 to 478 s each on 16 vCPUs (AMD EPYC, Intel Xeon)."]}